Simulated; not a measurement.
{"what": "The passage of one Mo atom through monolayer 1H-MoTe₂ with O in place of one Te of the upper face.", "series": ["Metals through monolayer 1H-MoTe₂ with O in place of one Te of the upper face (the metal changes)", "Mo through openings in monolayer 1H-MoTe₂ (the opening changes)", "Mo through sheets with O in place of one chalcogen of the upper face (the sheet changes)"], "method": "Plane-wave PAW DFT in our DFT code, with a smooth cutoff about 540 eV, Gaussian smearing of 0.01 eV, a dipole correction and a search for lower electronic states at each minimum and top. Structures, and every value that names no other method, are from r²SCAN+rVV10 on Γ alone, at its own lattice constant. The values of HSE06+rVV10, rev-vdW-DF2, RPBE are single points at those structures, and not their own minima or saddles. HSE06's rVV10 has our DFT code's own fitted damping. RPBE has no dispersion. Each value under energies includes the change that r²SCAN+rVV10 gave on a Γ-centred 3×3 k-mesh. The periodic cell is neutral, with one guest, and the sheet free-standing, with no substrate, metal film or field. Energies are static, with no zero-point or thermal terms, and with collinear spin and no spin–orbit coupling.", "search": "The learned potential PET-MAD-S 1.6 proposed the structures: it dropped the atom on up to ten spots of each face (or of one, where they're alike) and put it at 16 random places in the sheet, all within 2.6 Å of the defect's middle, and relaxed 14 ways through, of which 1 had its minima relaxed in DFT. The minima and tops given here were then relaxed in r²SCAN+rVV10, with every atom free and the cell fixed, the tops by a climbing elastic band. The atom was also dropped into the widest channel, and straight over the potential's best landing, in r²SCAN+rVV10 itself. The path is the lowest over all those hops, which may be joined through copies by symmetry. Hops that looked far lower than the highest weren't climbed. No path was tried on which the atom stays behind in place of one of the sheet's, so a lower route may exist.", "lab_check": "The barriers are unchecked, as we found no measured one for a metal's passage through a known opening. Against related measurements, mostly on supported sheets or bulk crystals, r²SCAN+rVV10 missed two of our marks. Taking a top under the free atom's energy plus 0.3 eV as passable, it gave 4 of 5 reported outcomes (3 of them inferred with DFT's help), but not the only one that was blocked, Au at bilayer silica. For K on graphene it gave a binding 46% (0.46 eV) stronger, and a height just over 7% lower, than those on graphite, against marks of 25% and 7%. It met our marks on 6 bond lengths in graphene's holes (1.2% off on average; 4 are EXAFS fits of N-doped carbon powders) and on adatoms' sites and magnetism (5 of 6 right, but not Co's site).", "known_errors": "The search can miss a lower path or minimum. A second one, with other random starts and twice the effort, moved 5 of 58 random cases' barriers by over 0.1 eV: one down by 0.4 eV (53%), and four up by 8 to 14%. Another learned potential led DFT to a barrier over 0.1 eV lower in 2 of 27 (by 4 to 5%), and to such a deeper minimum in 1 of 28 (by 7% of its binding). Cells about twice as large moved 10 barriers by 0.05 eV on average (1.5% of their mean, but 45% of the smallest), and their binding energies by up to 7%, though the cases that depend most on the k-mesh weren't among them. In 4 cases VASP, on the same structures, differed by up to 0.02 eV in the barrier (at most 8%) and up to 0.13 eV in the binding energy (29% of that one).", "definitions": "A minimum counts if the guest has pulled none of the sheet's atoms from its place and lies within 3.4 Å of the defect's axis, or else only where no other was found. A landing is the lowest such one that an atom dropped from that side relaxed into, which can lie within the sheet, or at which the proposed paths stopped at over 2.3 Å from the middle on that side, if the way from there has the same top. A barrier is the path's top over that landing, so it leaves out the energy to get away again afterwards. The binding energy is the free atom's and the empty sheet's, less that of the deepest minimum that counts, which needn't lie on the path. A height is over the sheet's middle plane, as that lies about the atom. The solid metal is bcc Mo.", "empty_sheet": {"cell": "Mo21O1Te41", "unstrained_lattice_constant_A": 3.54, "faces_are_alike": false, "widest_straight_channel_radius_to_the_nuclei_A": 1.92, "cell_moment_muB": {"r²SCAN+rVV10": 0.0, "HSE06+rVV10": 0.0, "rev-vdW-DF2": 0.0, "RPBE": 0.0}, "highest_filled_and_lowest_empty_level_from_the_upper_vacuum_eV": {"r²SCAN+rVV10": [-5.13, -4.0], "HSE06+rVV10": [-5.37, -3.89]}, "about": "This is the lowest form that was found from starts near the plain cut. One whose atoms have hopped to other sites could be lower.", "largest_move_as_the_opening_relaxed_A": 0.35}, "free_atom_moment_muB": {"r²SCAN+rVV10": 6.0, "HSE06+rVV10": 6.0, "rev-vdW-DF2": 6.0, "RPBE": 6.0}, "outcome": "A trap lies on the path, out of which the atom has to climb about 3.8 eV in r²SCAN+rVV10, more than the barrier from above. On the way from below the atom meets a trap, out of which it has to climb about 2.4 eV in r²SCAN+rVV10, more than the barrier from that side.", "energies": {"barrier_from_above_eV": {"r²SCAN+rVV10": 1.5, "HSE06+rVV10": 1.54, "rev-vdW-DF2": 1.29, "RPBE": 1.21}, "barrier_from_below_eV": {"r²SCAN+rVV10": 0.81, "HSE06+rVV10": 0.62, "rev-vdW-DF2": 0.42, "RPBE": 0.77}, "binding_energy_eV": {"r²SCAN+rVV10": 3.91, "HSE06+rVV10": 4.5, "rev-vdW-DF2": 4.61, "RPBE": 3.27}, "top_over_the_free_atom_eV": {"r²SCAN+rVV10": -0.16, "HSE06+rVV10": -0.44, "rev-vdW-DF2": -0.65, "RPBE": 0.23}, "top_over_the_deepest_minimum_eV": {"r²SCAN+rVV10": 3.75, "HSE06+rVV10": 4.06, "rev-vdW-DF2": 3.96, "RPBE": 3.51}, "deepest_minimum_over_the_solid_metal_eV": {"r²SCAN+rVV10": 2.08}, "top_over_the_solid_metal_eV": {"r²SCAN+rVV10": 5.83}, "deepest_minimum_over_an_adatom_on_the_perfect_sheet_eV": {"r²SCAN+rVV10": -2.87, "HSE06+rVV10": -3.33, "rev-vdW-DF2": -3.43, "RPBE": -2.7}, "top_over_an_adatom_on_the_perfect_sheet_eV": {"r²SCAN+rVV10": 0.88, "HSE06+rVV10": 0.73, "rev-vdW-DF2": 0.53, "RPBE": 0.81}}, "agreement": {"barrier_from_above": "The 4 functionals span 0.33 eV (22% of r²SCAN+rVV10's value), and agree on the sign.", "binding_energy": "The 4 functionals span 1.34 eV (34% of r²SCAN+rVV10's value), and agree on the sign.", "top_over_the_free_atom": "The 4 functionals span 0.88 eV (550% of r²SCAN+rVV10's value), and differ in sign."}, "landing_from_above": {"height_A": 2.69, "nearest_neighbours_A": {"O": [2.02], "Mo": [2.75], "Te": [2.78, 3.12, 3.12]}, "guest_hirshfeld_moment_muB": 3.47, "guest_bader_charge_e": 0.75, "largest_move_of_a_sheet_atom_A": 0.22, "cell_moment_muB": {"r²SCAN+rVV10": 4.0, "HSE06+rVV10": 4.0, "rev-vdW-DF2": 4.0, "RPBE": 4.0}, "highest_filled_and_lowest_empty_level_from_the_upper_vacuum_eV": {"r²SCAN+rVV10": [-4.36, -3.8], "HSE06+rVV10": [-4.6, -3.68]}}, "landing_from_below": {"height_A": -3.94, "nearest_neighbours_A": {"Te": [2.94, 2.97, 2.97]}, "guest_hirshfeld_moment_muB": 4.81, "guest_bader_charge_e": 0.33, "largest_move_of_a_sheet_atom_A": 0.07, "cell_moment_muB": {"r²SCAN+rVV10": 6.0, "HSE06+rVV10": 6.0, "rev-vdW-DF2": 6.0, "RPBE": 6.0}, "highest_filled_and_lowest_empty_level_from_the_upper_vacuum_eV": {"r²SCAN+rVV10": [-4.44, -4.02], "HSE06+rVV10": [-4.52, -3.93]}}, "deepest_minimum": {"height_A": -0.02, "nearest_neighbours_A": {"O": [2.18], "Mo": [2.52, 2.67, 2.7], "Te": [2.68, 2.72, 2.77, 2.83, 2.86]}, "guest_hirshfeld_moment_muB": 0.0, "guest_bader_charge_e": 0.75, "sheet_bonds_opened": ["Mo–Te from 2.76 to 4.09 Å", "Mo–Te from 2.73 to 4.13 Å"], "sheet_bonds_made": ["Mo–Te from 4.30 to 2.86 Å", "Mo–Te from 4.33 to 2.83 Å", "Mo–Mo from 3.53 to 2.67 Å"], "largest_move_of_a_sheet_atom_A": 1.5, "cell_moment_muB": {"r²SCAN+rVV10": 0.0, "HSE06+rVV10": 0.0, "rev-vdW-DF2": 0.0, "RPBE": 0.0}, "highest_filled_and_lowest_empty_level_from_the_upper_vacuum_eV": {"r²SCAN+rVV10": [-4.79, -4.18], "HSE06+rVV10": [-5.11, -4.08]}}, "top_of_the_path": {"height_A": -2.45, "nearest_neighbours_A": {"Te": [2.53, 2.56, 2.57], "Mo": [2.89, 3.26]}, "guest_hirshfeld_moment_muB": 2.88, "guest_bader_charge_e": 0.5, "largest_move_of_a_sheet_atom_A": 0.61, "cell_moment_muB": {"r²SCAN+rVV10": 4.0, "HSE06+rVV10": 4.0, "rev-vdW-DF2": 4.0, "RPBE": 4.0}, "highest_filled_and_lowest_empty_level_from_the_upper_vacuum_eV": {"r²SCAN+rVV10": [-4.68, -4.15], "HSE06+rVV10": [-5.01, -4.02]}, "energy_of_bending_the_sheet_alone_eV": 1.97}, "path": {"about": "From above to below, in r²SCAN+rVV10, without the finer mesh. Energies count from the landing from above, and the images' include the smearing's entropy.", "steps": [{"minimum_eV": 0.0, "height_A": 2.69, "nearest_neighbours_A": {"O": [2.02], "Mo": [2.75], "Te": [2.78, 3.12, 3.12]}}, {"hop": "climbed", "top_eV": 0.04, "images_height_A": [2.69, 2.54, 2.2, 1.65, 1.17, 0.94, 0.63, 0.24, -0.02], "images_eV": [0.0, 0.04, -0.24, -0.61, -0.86, -1.28, -1.74, -1.91, -2.33], "images_cell_moment_muB": [4.0, 4.0, 4.0, 2.0, 0.0, 0.0, 0.0, 0.0, 0.0]}, {"minimum_eV": -2.33, "height_A": -0.02, "nearest_neighbours_A": {"O": [2.18], "Mo": [2.52, 2.67, 2.7], "Te": [2.68, 2.72, 2.77, 2.83, 2.86]}}, {"hop": "climbed", "top_eV": 1.49, "images_height_A": [-0.02, -0.19, -0.49, -0.89, -1.42, -1.71, -2.45, -3.32, -3.94], "images_eV": [-2.33, -1.75, -1.34, -1.01, -0.51, 0.42, 1.49, 1.03, 0.7], "images_cell_moment_muB": [0.0, 0.0, 0.0, 0.0, 0.0, 2.0, 4.0, 6.0, 6.0]}, {"minimum_eV": 0.7, "height_A": -3.94, "nearest_neighbours_A": {"Te": [2.94, 2.97, 2.97]}}], "crosses_this_far_from_the_axis_A": 1.8}, "structures": {"about": "Cartesian positions in Å, from r²SCAN+rVV10, of the guest and of 24 of the sheet's atoms about its way.", "cell": [[15.928, 3.065, 0.0], [-10.619, 12.261, 0.0], [0.0, 0.0, 18.0]], "empty": ["Mo -1.58 0.92 -0.10", "O 0.00 0.00 0.85", "Te 0.00 0.00 -2.14", "Te -1.72 2.95 1.76", "Te -1.78 3.04 -1.80", "Mo 3.52 -2.03 -0.02", "Te 5.27 -3.05 1.81", "Te 5.31 -3.07 -1.79", "Mo 1.58 0.91 -0.10", "Te 3.41 0.01 1.76", "Te 3.52 0.02 -1.80", "Mo 0.00 4.06 -0.02", "Te 1.72 2.94 1.76", "Te 1.78 3.03 -1.80", "Mo 5.28 1.04 0.02", "Mo -3.52 -2.03 -0.02", "Te -1.69 -2.96 1.76", "Te -1.75 -3.06 -1.80", "Te -3.40 0.02 1.76", "Te -3.52 0.02 -1.80", "Mo 1.74 -5.09 0.02", "Mo 0.00 -1.82 -0.10", "Te 1.69 -2.96 1.76", "Te 1.74 -3.06 -1.80"], "landing_from_above": ["Mo 0.93 0.04 2.57", "Mo -1.72 0.94 -0.13", "O -0.20 -0.08 0.89", "Te -0.05 -0.03 -2.10", "Te -1.74 2.93 1.76", "Te -1.77 3.06 -1.82", "Mo 3.53 -2.05 0.01", "Te 5.30 -3.05 1.82", "Te 5.30 -3.06 -1.78", "Mo 1.49 0.79 -0.01", "Te 3.58 0.04 1.75", "Te 3.54 0.06 -1.71", "Mo -0.02 4.04 0.01", "Te 1.76 2.93 1.76", "Te 1.83 2.98 -1.69", "Mo 5.45 1.10 0.01", "Mo -3.53 -2.04 -0.06", "Te -1.75 -2.99 1.76", "Te -1.78 -3.10 -1.85", "Te -3.46 -0.01 1.74", "Te -3.58 0.01 -1.85", "Mo 1.74 -5.05 0.03", "Mo -0.09 -1.93 -0.12", "Te 1.67 -2.90 1.80", "Te 1.75 -3.04 -1.80"], "landing_from_below": ["Mo 1.96 -1.14 -4.05", "Mo -1.58 0.92 -0.07", "O 0.00 0.00 0.82", "Te -0.02 0.01 -2.21", "Te -1.72 2.96 1.77", "Te -1.79 3.04 -1.79", "Mo 3.52 -2.03 -0.04", "Te 5.26 -3.04 1.81", "Te 5.31 -3.07 -1.80", "Mo 1.58 0.91 -0.13", "Te 3.40 0.01 1.74", "Te 3.54 0.03 -1.82", "Mo 0.00 4.06 -0.02", "Te 1.71 2.93 1.75", "Te 1.78 3.05 -1.81", "Mo 5.30 1.04 0.03", "Mo -3.52 -2.03 -0.02", "Te -1.68 -2.96 1.75", "Te -1.76 -3.06 -1.81", "Te -3.41 0.01 1.77", "Te -3.52 0.03 -1.78", "Mo 1.74 -5.12 0.04", "Mo -0.01 -1.82 -0.13", "Te 1.69 -2.95 1.74", "Te 1.74 -3.08 -1.81"], "deepest_minimum": ["Mo 1.67 -0.63 -0.13", "Mo -1.96 0.63 -0.12", "O -0.22 -0.16 0.84", "Te -0.12 -0.10 -2.17", "Te -1.60 2.85 1.66", "Te -1.66 2.96 -1.72", "Mo 3.87 -2.13 0.00", "Te 5.42 -3.13 1.92", "Te 5.46 -3.16 -1.86", "Mo 0.32 1.71 -0.13", "Te 3.55 0.02 1.73", "Te 3.69 -0.01 -1.79", "Mo 0.12 4.37 0.00", "Te 1.82 3.01 1.73", "Te 1.87 3.16 -1.78", "Mo 5.41 1.10 0.03", "Mo -3.60 -2.09 -0.04", "Te -1.85 -3.04 1.86", "Te -1.93 -3.18 -1.96", "Te -3.56 -0.10 1.86", "Te -3.72 -0.10 -1.95", "Mo 1.78 -5.08 0.03", "Mo -0.41 -2.05 -0.13", "Te 1.71 -2.85 1.66", "Te 1.76 -2.97 -1.73"], "top_of_the_path": ["Mo 1.82 -0.86 -2.73", "Mo -1.69 0.94 -0.10", "O -0.10 -0.03 0.73", "Te -0.53 0.11 -2.43", "Te -1.71 2.95 1.78", "Te -1.85 3.10 -1.78", "Mo 3.59 -2.04 -0.21", "Te 5.22 -2.98 1.75", "Te 5.42 -3.11 -1.86", "Mo 1.42 0.74 -0.35", "Te 3.40 0.04 1.52", "Te 4.01 0.16 -1.96", "Mo -0.01 4.05 -0.04", "Te 1.74 2.80 1.60", "Te 1.81 3.03 -1.83", "Mo 5.47 1.14 0.07", "Mo -3.53 -2.05 0.01", "Te -1.64 -2.94 1.71", "Te -1.85 -3.12 -1.87", "Te -3.41 0.01 1.81", "Te -3.68 0.03 -1.73", "Mo 1.73 -5.16 0.03", "Mo -0.11 -1.82 -0.29", "Te 1.68 -2.88 1.55", "Te 1.73 -3.31 -1.96"]}, "run_times": ["relaxation with r²SCAN+rVV10 in our DFT code (3 atoms): 9 s on 8 vCPUs (AMD EPYC).", "starting structures, relaxed by the learned potential PET-MAD-S 1.6 (63 atoms): 37 s on 4 vCPUs (AMD EPYC).", "r²SCAN+rVV10 relaxations in our DFT code, with searches for lower electronic states, 17 runs (63 to 64 atoms): 151 to 1,730 s each on 16 vCPUs (AMD EPYC, Intel Xeon).", "a search for resting places and paths, by the learned potential PET-MAD-S 1.6 (64 atoms): 952 s on 8 vCPUs (AMD EPYC).", "r²SCAN+rVV10 climbing elastic band in our DFT code, with a search for lower electronic states at its top, 2 runs (64 atoms): 4,323 to 4,356 s each on 16 vCPUs (AMD EPYC).", "single points in our DFT code, with searches for lower electronic states, by r²SCAN+rVV10, rev-vdW-DF2, RPBE, 6 runs (1 to 64 atoms): 38 to 2,401 s each on 16 vCPUs (AMD EPYC, Intel Xeon).", "HSE06+rVV10 single point in our DFT code, started from r²SCAN+rVV10's, with searches for lower electronic states, 6 runs (1 to 64 atoms): 14 to 161 s each on one H200.", "single points in our DFT code, with searches for lower electronic states, by r²SCAN+rVV10 (63 atoms): 437 s on 16 vCPUs (AMD EPYC).", "r²SCAN+rVV10 relaxation of the solid metal in our DFT code (1 atoms): 10 s on 8 vCPUs (AMD EPYC)."]}